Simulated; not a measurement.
{"formula": "Nb2SnC", "space_group": "P6_3/mmc", "property": "the elastic constants, and the bulk, shear and Young's moduli", "method": {"name": "small strains, starting from the crystal as relaxed in r²SCAN+rVV10", "program": "our DFT code", "run_in": "r²SCAN+rVV10", "as_run": ["Our DFT code strained the relaxed crystal, in r²SCAN+rVV10."], "in_general": "The cell is strained slightly along each independent direction, its atoms are relaxed, and the elastic constants are read from the stresses, in the ground state's own method and magnetic order. The moduli are Hill's means for a dense polycrystal at 0 K. They say how a perfect crystal gives at first, and nothing of when it yields or breaks. Our DFT code, VASP or ABINIT gives the forces and stresses, and our own scripts fit the constants to them. Outside our DFT code they also relax the atoms, and they correct VASP's stress for its cutoff."}, "notes": ["Our DFT code strained the relaxed crystal, in r²SCAN+rVV10."], "structure": {"cell": {"a": 3.255, "c": 13.758}, "sites": [["Nb", "4f", "1/3", "2/3", 0.5828], ["Sn", "2c", "1/3", "2/3", 0.25], ["C", "2a", 0, 0, 0]], "relaxed_in": "r²SCAN+rVV10", "starting_structure": "a calculated one from the Materials Project"}, "values": {"bulk_modulus_in_GPa": 176, "shear_modulus_in_GPa": 86, "Young's_modulus_in_GPa": 223}, "notes_on_the_results": {"notes": ["Elastic constants in GPa (atoms relaxed under strains of about 2%, x along a and y in the plane of a and b): C₁₁ = 269, C₁₂ = 107, C₁₃ = 141, C₃₃ = 276, C₄₄ = 110.", "A polycrystal, by Hill's mean: bulk modulus 176 GPa, shear modulus 86.3 GPa, Young's modulus 223 GPa, Poisson's ratio 0.29."]}, "run_times": {"this_calculation": ["Our DFT code, r²SCAN+rVV10 relaxation in a fixed cell for the elastic constants, 4 runs (8 atoms, 2,205 k-points): from 22 s (3 steps) to 83 s (5 steps) on 16 vCPUs, summing to 3.3 min."]}}